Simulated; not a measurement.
{"formula": "RbLi2SbS4", "space_group": "I-42m", "property": "orbital make-up of the electronic states", "method": {"name": "r²SCAN+rVV10, with Löwdin's projections of the states", "program": "our DFT code", "known_error": "In our tests on 61 crystals, our DFT code and VASP agreed within 0.05 eV on a centre and 1 point on a share nine times in ten, but another choice of orbitals often changes a share by 10 to 60% of itself, and typically moves a centre by 0.1 eV, or by 0.3 for an early metal's d and 0.7 for a metal's p."}, "notes": ["Our DFT code projects the states on free atoms' orbitals, made orthogonal by Löwdin's method, and our own script averages over energy, so counts and shares are approximate.", "A shell's centre is the mean energy of the middle 80% of its filled states, over all its element's atoms, and its marks are the means around their 10% and 90% points. Its count includes its share of the bonds, so a formally empty shell has one too.", "Energies are from the valence-band top, and states are counted down to −17 eV. A shell may have gaps between its marks, so its centre is a mean and needn't be a level. Weight in a distant band can pull a mark far out, and the centre too.", "The shares of the highest filled and the lowest empty state are means over any states that are degenerate with them. Those within 0.3 eV can differ, since a flatter band nearby can outweigh that state.", "The rest of the states lies in shells that aren't named, such as most elements' outer s, or in no orbital, as between the atoms. Most metals' empty p shells aren't projected on, so their neighbours' counts and shares take in part of that weight.", "These states are calculated without spin–orbit coupling, which would split Rb 4p and Sb 5p.", "The remaining notes are on the crystal's structure and ground state.", "The gap in r²SCAN+rVV10 is typically 20 to 30% too narrow, by our tests."], "structure": {"cell": {"a": 6.791, "c": 8.517}, "sites": [["Rb", "2a", 0, 0, 0], ["Li", "4d", 0, 0.5, 0.25], ["Sb", "2b", 0, 0, 0.5], ["S", "8i", 0.1981, 0.1981, 0.3395]], "relaxed_in": "r²SCAN+rVV10", "starting_structure": "a calculated one from the Alexandria database"}, "values": {"filled_shells": {"Rb 4p": {"electrons_per_atom": 6.0, "centre_eV": -9.09, "lower_mark_eV": -9.2, "upper_mark_eV": -8.9}, "Sb 5s": {"electrons_per_atom": 1.3, "centre_eV": -10.12, "lower_mark_eV": -13.4, "upper_mark_eV": -7.0}, "Sb 5p": {"electrons_per_atom": 2.5, "centre_eV": null, "lower_mark_eV": null, "upper_mark_eV": -2.8}, "S 3p": {"electrons_per_atom": 4.9, "centre_eV": -1.36, "lower_mark_eV": -4.0, "upper_mark_eV": -0.2}}, "shares_within_0.3_eV_of_the_valence_band_top_percent": {"S 3p": 97, "the rest": 2}, "shares_within_0.3_eV_of_the_conduction_band_bottom_percent": {"S 3p": 60, "Sb 5s": 28, "the rest": 12}, "shares_of_the_highest_filled_state_percent": {"S 3p": 99, "the rest": 1}, "shares_of_the_lowest_empty_state_percent": {"S 3p": 58, "Sb 5s": 28, "the rest": 15}}, "ground_state": {"method": "r²SCAN+rVV10", "program": "our DFT code", "energy_above_hull_meV_per_atom": 4, "magnetic_order": "none"}, "notes_on_the_results": {"notes": ["Part of Sb 5p lies far down, among the s bands, which pull its lower mark down to −11.7 eV, and can pull its centre too, which comes out at −5.46 eV, so neither is given as a value.", "The highest energy at which Rb 4p holds most of the states is −8.95 eV, and the next band begins 1.75 eV above that."]}, "run_times": {"this_property": ["Our DFT code, r²SCAN+rVV10 single point with density of states (8 atoms, 5×5×5 k-mesh, 12×12×12 k-mesh for the density of states): 17 s on 16 vCPUs (Intel Xeon)."]}}